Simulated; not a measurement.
{"formula": "Li2CdGeO4", "space_group": "Pmn2_1", "property": "Seebeck coefficient against doping and temperature", "of": {"carriers": "electrons"}, "method": {"name": "Boltzmann equation at a constant relaxation time, on r²SCAN's bands with spin–orbit coupling", "program": "The DFT code and BoltzTraP2 26.3.1", "known_error": "In our only tests with gaps over 1 eV in r²SCAN, on three oxides and TiCoSb, whose gaps reach 2.2 eV, it fell short of all 14 measured coefficients, typically by a third."}, "notes": ["BoltzTraP2 interpolated the bands from 241 k-points that symmetry leaves distinct, and misses further points near the edges by about 1 meV.", "Each mass is that of one parabolic band with as many electrons and the same conductivity or Seebeck coefficient.", "The values without an axis are for grains of all orientations side by side.", "While one sign of carrier conducts, the coefficient depends on how the relaxation time changes with energy, and not on its length. The second set of values has scattering in proportion to the density of states, which in doped crystals missed measurements by more, nearly always falling short, and sometimes had the wrong sign.", "The highest power factor is sought among the dopings of 10¹⁷ to 10²¹ per cm³ that give the coefficient the carriers' own sign, and leave the Fermi level within 0.5 eV of the gap.", "Doping only moves the Fermi level in the static crystal's bands, which is crude at 10²¹ per cm³. Phonon drag and polarons are left out, and whether the crystal can be so doped or so heated isn't calculated.", "The remaining notes are on the crystal's structure and ground state.", "The gap in r²SCAN is typically 20 to 30% too narrow, by our tests."], "caution": "Some of these results are doubtful; see the notes after them.", "values": {"net_doping_per_cm3": [1e+18, 1e+19, 1e+20, 1e+21], "seebeck_coefficient_microvolt_per_K": {"300 K": [-365, -179, -52, null], "600 K": [-456, -262, -99, null], "900 K": [-510, -314, -137, null]}, "seebeck_coefficient_with_scattering_by_density_of_states_microvolt_per_K": {"300 K": [-316, -138, -31, null], "600 K": [-406, -214, -64, null], "900 K": [-458, -263, -95, null]}, "seebeck_coefficient_by_axis_microvolt_per_K": {"a": {"300 K": [-365, -179, -52, null], "600 K": [-456, -262, -99, null], "900 K": [-509, -314, -137, null]}, "b": {"300 K": [-366, -179, -52, null], "600 K": [-456, -262, -99, null], "900 K": [-510, -314, -137, null]}, "c": {"300 K": [-366, -179, -53, null], "600 K": [-456, -262, -100, null], "900 K": [-510, -314, -138, null]}}, "conductivity_over_relaxation_time_1e18_per_ohm_m_s": {"300 K": [0.075, 0.74, 6.9, null], "600 K": [0.072, 0.72, 6.8, null], "900 K": [0.07, 0.7, 6.6, null]}, "conductivity_over_relaxation_time_by_axis_1e18_per_ohm_m_s": {"a": {"300 K": [0.085, 0.84, 7.8, null], "600 K": [0.082, 0.81, 7.6, null], "900 K": [0.079, 0.78, 7.4, null]}, "b": {"300 K": [0.068, 0.68, 6.3, null], "600 K": [0.066, 0.65, 6.2, null], "900 K": [0.064, 0.63, 6.0, null]}, "c": {"300 K": [0.072, 0.72, 6.7, null], "600 K": [0.07, 0.69, 6.6, null], "900 K": [0.068, 0.67, 6.4, null]}}, "fermi_level_above_the_conduction_band_bottom_eV": {"300 K": [-0.04, 0.03, 0.2, null], "600 K": [-0.14, -0.02, 0.19, null], "900 K": [-0.27, -0.08, 0.17, null]}, "conductivity_mass_in_electron_masses": {"300 K": [0.38, 0.38, 0.41, null], "600 K": [0.39, 0.39, 0.41, null], "900 K": [0.4, 0.4, 0.42, null]}, "seebeck_mass_in_electron_masses": {"300 K": [0.37, 0.37, 0.38, null], "600 K": [0.37, 0.37, 0.38, null], "900 K": [0.38, 0.38, 0.39, null]}, "highest_power_factor_over_relaxation_time_1e10_W_per_m_K2_s": {"300 K": 2.5, "600 K": 7.0, "900 K": 13}, "doping_at_that_power_factor_per_cm3": {"300 K": 2e+19, "600 K": 6e+19, "900 K": 1e+20}, "seebeck_coefficient_at_that_power_factor_microvolt_per_K": {"300 K": -131, "600 K": -131, "900 K": -135}, "gap_of_these_bands_eV": 3.09}, "structure": {"cell": {"a": 6.656, "b": 5.436, "c": 5.13}, "sites": [["Li", "4b", 0.25, 0.1705, 0], ["Cd", "2a", 0, 0.6834, 0.0039], ["Ge", "2a", 0, 0.3143, 0.4935], ["O", "2a", 0, 0.2957, 0.1507], ["O", "2a", 0, 0.6315, 0.5733], ["O", "4b", 0.2124, 0.1649, 0.6222]], "relaxed_in": "r²SCAN", "starting_structure": "a measured one from the Crystallography Open Database"}, "ground_state": {"method": "r²SCAN", "program": "dft", "energy_above_hull_meV_per_atom": 0, "magnetic_order": "none"}, "notes_on_the_results": {"notes": ["The bands have a gap of 3.09 eV, against a gap of 3.09 eV without spin–orbit coupling.", "Within 0.3 eV of their bottom, the conduction bands have minima at Γ (one valley).", "A null Seebeck coefficient at one doping is where the Fermi level would lie over 0.5 eV beyond the gap, which wasn't calculated."]}, "run_times": {"this_property": ["r²SCAN+SOC single point with band energies, 3 runs (16 atoms, 54 k-points): from 23 s (bands at 45 k-points) to 46 s (bands at 145 k-points) on 16 vCPUs, summing to 97 s.", "BoltzTraP2, band interpolation and Boltzmann transport (16 atoms, 26 bands, 241 irreducible k-points): 12 s on 4 vCPUs (AMD EPYC).", "BoltzTraP2, band interpolation and search for valleys (16 atoms, 26 bands, 241 irreducible k-points): 5 s on 4 vCPUs (AMD EPYC).", "Together these used 27 vCPU-minutes."]}}